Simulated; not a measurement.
{"formula": "NiMnO3", "space_group": "R-3", "property": "Bader charges", "method": {"name": "r²SCAN+U (U = 2.4 eV on Ni and 1.7 eV on Mn), with Bader's analysis of the density", "program": "our DFT code", "known_error": "In our tests on over 100 crystals, our DFT code's and VASP's mean charges of an element differed by 0.01 e in the median, and by about 0.3 e at most, in perchlorates, where our DFT code's match a calculation with all the electrons."}, "notes": ["A Bader charge is not an oxidation state: in a salt it's usually smaller, and in an alloy it also counts how the atoms share the space.", "Our own script averages the atoms' charges, and gives any maximum of the density on a bond between two like atoms of a non-metal or metalloid to those atoms.", "The remaining notes are on the crystal's structure and ground state.", "In our tests on oxides, the gap in r²SCAN with a U missed measured ones by 0.5 eV on average, and was about as often too wide as too narrow.", "r²SCAN+U can choose the wrong magnetic order, or give one to a crystal that really has none."], "values": {"mean_charges_e": {"Ni": 1.37, "Mn": 2.0, "O": -1.12}, "mean_basin_volumes_Å3": {"Ni": 8.6, "Mn": 6.6, "O": 10.7}}, "structure": {"cell": {"a": 4.908, "c": 13.619}, "sites": [["Ni", "6c", 0, 0, 0.1441], ["Mn", "6c", 0, 0, 0.3433], ["O", "18f", 0.019, 0.3147, 0.2555]], "relaxed_in": "r²SCAN+U (U = 2.4 eV on Ni and 1.7 eV on Mn)", "starting_structure": "a calculated one from the Materials Project"}, "ground_state": {"method": "r²SCAN+U", "program": "our DFT code", "energy_above_hull_meV_per_atom": 0, "magnetic_order": "ferrimagnetic"}, "run_times": {"this_property": ["Our DFT code, r²SCAN+U single point with Bader charges (10 atoms, 432 k-points, spin-polarised): 32 s on 4 vCPUs (AMD EPYC)."]}}